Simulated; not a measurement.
{"material": "amorphous Al₅₉Na₃₀Ti₁₁ oxide", "family": "silicate glasses and oxynitrides", "design": {"base": "Al", "second": "Ti", "second_percent": 11, "third": "Na", "third_percent": 30, "fourth": null, "fourth_percent": 0, "nitrogen": 0}, "nominal_atomic_percent": {"Al": 26.16, "Na": 13.3, "O": 55.65, "Ti": 4.88}, "method": "One cell of this glass, which learned potentials quenched from the melt and DFT then relaxed. One cell's values scatter about the glass's. Springs kept the hot anions from pairing. So fast a quench leaves more disorder than a real glass has, and the composition may really crystallise or unmix. VASP then calculated the cells in r²SCAN+rVV10 at one k-point, without spin. A cell counts as relaxed if no force is over 0.15 eV/Å. A learned potential proposes how the ions follow a strain or a field, and directions in which it slides are pinned. That can leave one cell's modulus a fifth too high. The moduli are Voigt's averages, an upper bound. Neighbours are counted within 1.32 times the cation's usual distance to its three nearest anions, and their means are over the cations. The mean bond length averages each kind of bond's median. The formation energy is from the elements' crystals and molecules, whose runs had their own cutoff and k-meshes, with no correction. The electrons' responses are plain r²SCAN's. The spectrum is of independent electrons on a finer mesh, with the empty bands raised by HSE06's shift. Tauc's line is fitted where α is 30,000 to 200,000 per cm, and no gap is given where it ends well below the cells' lowest transitions. The index is at 633 nm, from ε∞ in a finite field, with that spectrum's dispersion.", "check_against_measurements": {"summary": "Against measurements on dense films and bulk glasses of oxides and oxynitrides, this method's mean error, and its root-mean-square error in a change, were: density 1% low and 5% (45 cases); Young's modulus 18% low and 21% (29 cases); index 1% high and 3% (34 cases); dielectric constant κ 3% low and 37% (76 cases); Tauc gap 13% low and 23% (31 cases, and 1 with no value). Over amorphous materials of all sorts, they were 1% high and 2% for 50 bond lengths, and 1% high and 13% for 53 coordination numbers. No formation energy or thermal conductivity was compared.", "properties": {"density": {"bar": "met", "least_change_taken_as_resolved": "12%"}, "Young's modulus": {"bar": "missed, with an error in a change of 21% (23% among films), against a bar of 11% and 64% for predicting no change", "least_change_taken_as_resolved": "26%"}, "refractive index": {"bar": "missed, with an error in a change of 4.1% among films, against a bar of 3.5% and 19% for predicting no change", "least_change_taken_as_resolved": "7%"}, "dielectric constant κ": {"bar": "missed, with an error in a change of 37% (45% among films), against a bar of 15% and 90% for predicting no change", "least_change_taken_as_resolved": "57%"}, "Tauc gap": {"bar": "missed, with an error in a change of 23%, against a bar of 9% and 39% for predicting no change", "least_change_taken_as_resolved": "26%"}, "mean bond length": {"bar": "missed, with an error in a change of 2.7% among films, against a bar of 2% and 22% for predicting no change", "least_change_taken_as_resolved": "4%"}, "mean coordination number": {"bar": "missed, with an error in a change of 13% (15% among films), against a bar of 10% and 69% for predicting no change", "least_change_taken_as_resolved": "17%"}}}, "atoms_in_the_cell": {"Al": 25, "Na": 13, "O": 54, "Ti": 5}, "density_g_per_cm3": 2.844, "youngs_modulus_gpa": 91.262, "mean_coordination": 4.605, "mean_bond_length_angstrom": 2.021, "formation_energy_ev_per_atom": -2.996, "static_dielectric_constant": 7.959, "refractive_index": 1.674, "tauc_gap_ev": 4.527, "bulk_modulus_gpa": 58.991, "shear_modulus_gpa": 36.735, "electronic_dielectric_constant": 2.738, "hse06_gap_between_levels_at_gamma_ev": 4.794, "failures": [], "structure_from_the_learned_potential": {"cubic_cell_side_angstrom": 10.697, "positions_angstrom": {"Al": [[5.867, 7.037, 3.98], [2.902, 4.403, 9.206], [7.262, 5.918, 1.265], [8.286, 3.333, 0.126], [8.301, 7.91, 5.042], [4.901, 3.435, 7.035], [3.368, 8.844, 10.131], [6.431, 1.489, 8.825], [8.119, 0.221, 0.024], [6.167, 10.373, 3.836], [8.507, 3.891, 8.322], [0.825, 3.457, 3.665], [10.457, 1.872, 1.597], [2.722, 6.099, 0.785], [6.953, 5.559, 6.483], [9.11, 0.111, 4.11], [4.967, 0.496, 0.941], [1.876, 8.541, 2.125], [10.24, 1.966, 6.387], [2.554, 2.134, 1.022], [0.224, 5.385, 9.582], [0.862, 7.988, 8.031], [2.89, 5.944, 3.687], [3.955, 1.019, 6.026], [0.771, 7.887, 4.947]], "Na": [[5.906, 8.44, 0.975], [10.433, 5.566, 6.479], [0.472, 10.126, 10.117], [3.606, 6.638, 6.648], [3.97, 2.905, 3.625], [5.818, 9.252, 6.795], [8.296, 7.244, 8.75], [1.896, 3.612, 6.409], [7.126, 1.766, 5.889], [2.947, 1.187, 8.958], [4.946, 4.015, 0.881], [8.172, 3.101, 3.25], [10.613, 5.737, 2.246]], "O": [[5.915, 6.652, 7.449], [1.745, 4.787, 4.336], [9.448, 4.307, 9.843], [6.101, 6.635, 2.312], [3.771, 10.466, 10.579], [8.922, 9.088, 3.727], [6.416, 0.713, 10.446], [1.996, 8.631, 9.156], [3.847, 2.777, 5.84], [1.038, 1.35, 0.548], [3.306, 5.235, 2.159], [4.306, 6.486, 4.55], [3.215, 10.466, 7.128], [1.765, 7.385, 3.481], [8.218, 8.669, 6.713], [10.347, 0.728, 3.002], [1.553, 7.496, 6.469], [6.377, 3.932, 6.295], [2.421, 0.858, 5.049], [0.997, 1.395, 7.211], [0.849, 9.679, 4.796], [8.889, 1.734, 0.68], [4.245, 1.957, 1.553], [9.913, 7.123, 4.94], [6.476, 8.675, 4.44], [7.257, 6.387, 4.962], [2.941, 3.073, 10.285], [9.003, 10.289, 9.343], [5.545, 10.221, 2.232], [6.694, 6.193, 10.271], [7.28, 3.014, 9.349], [9.078, 2.6, 7.413], [8.373, 5.366, 7.458], [0.114, 9.549, 7.511], [10.66, 2.973, 5.08], [0.244, 8.719, 1.503], [7.207, 0.378, 7.691], [5.287, 0.362, 5.187], [10.467, 6.851, 8.742], [8.118, 9.52, 1.045], [2.976, 7.866, 0.943], [4.994, 1.928, 7.969], [7.565, 0.824, 3.812], [3.772, 5.673, 10.159], [7.406, 4.171, 1.356], [8.768, 6.784, 1.592], [9.409, 0.475, 5.835], [2.491, 10.106, 2.541], [1.11, 5.666, 0.356], [10.315, 3.48, 2.346], [4.163, 4.704, 7.977], [4.832, 8.092, 9.483], [1.888, 2.257, 2.823], [1.36, 4.641, 8.429]], "Ti": [[8.827, 10.183, 7.485], [1.526, 0.41, 3.575], [5.277, 6.392, 9.155], [9.222, 8.49, 1.963], [1.501, 10.483, 6.545]]}}, "structure_relaxed_by_dft": {"cubic_cell_side_angstrom": 10.664, "positions_angstrom": {"Al": [[5.843, 7.031, 3.962], [2.886, 4.398, 9.174], [7.236, 5.907, 1.261], [8.22, 3.313, 0.128], [8.269, 7.885, 5.002], [4.877, 3.442, 6.97], [3.36, 8.809, 10.08], [6.374, 1.464, 8.77], [8.075, 0.205, 0.015], [6.149, 10.35, 3.818], [8.475, 3.858, 8.294], [0.827, 3.447, 3.672], [10.398, 1.869, 1.597], [2.707, 6.08, 0.796], [6.948, 5.526, 6.431], [9.092, 0.123, 4.092], [4.938, 0.489, 0.936], [1.888, 8.546, 2.114], [10.248, 1.927, 6.41], [2.549, 2.155, 1.044], [0.196, 5.365, 9.583], [0.834, 7.945, 8.011], [2.878, 5.935, 3.683], [3.986, 1.045, 6.072], [0.763, 7.857, 4.915]], "Na": [[5.9, 8.415, 0.928], [10.421, 5.553, 6.443], [0.463, 10.087, 10.1], [3.618, 6.7, 6.643], [4.015, 2.928, 3.602], [5.791, 9.237, 6.782], [8.242, 7.214, 8.679], [1.886, 3.672, 6.378], [7.131, 1.741, 5.87], [2.845, 1.173, 8.953], [4.93, 4.005, 0.859], [8.102, 3.139, 3.283], [10.578, 5.733, 2.329]], "O": [[5.921, 6.616, 7.41], [1.685, 4.826, 4.323], [9.39, 4.283, 9.822], [6.072, 6.639, 2.292], [3.742, 10.43, 10.539], [8.903, 9.071, 3.71], [6.372, 0.695, 10.394], [1.981, 8.589, 9.118], [3.801, 2.799, 5.794], [1.038, 1.363, 0.568], [3.306, 5.211, 2.162], [4.29, 6.479, 4.55], [3.256, 10.39, 7.129], [1.773, 7.384, 3.458], [8.196, 8.621, 6.677], [10.336, 0.73, 3.0], [1.529, 7.454, 6.447], [6.364, 3.903, 6.234], [2.446, 0.83, 5.081], [1.034, 1.346, 7.233], [0.86, 9.642, 4.786], [8.838, 1.717, 0.674], [4.242, 1.955, 1.553], [9.877, 7.082, 4.87], [6.468, 8.656, 4.425], [7.238, 6.357, 4.915], [2.948, 3.073, 10.258], [8.978, 10.238, 9.316], [5.534, 10.177, 2.214], [6.674, 6.178, 10.23], [7.213, 3.001, 9.302], [9.062, 2.544, 7.422], [8.365, 5.319, 7.404], [0.103, 9.498, 7.472], [0.023, 2.922, 5.105], [0.257, 8.739, 1.495], [7.172, 0.35, 7.661], [5.28, 0.382, 5.166], [10.403, 6.83, 8.742], [8.083, 9.475, 1.041], [2.975, 7.847, 0.931], [4.954, 1.88, 7.845], [7.549, 0.836, 3.789], [3.747, 5.674, 10.118], [7.347, 4.157, 1.36], [8.751, 6.755, 1.596], [9.389, 0.464, 5.819], [2.523, 10.094, 2.56], [1.086, 5.65, 0.39], [10.265, 3.461, 2.376], [4.155, 4.69, 7.949], [4.823, 8.074, 9.413], [1.92, 2.277, 2.844], [1.336, 4.639, 8.416]], "Ti": [[8.804, 10.134, 7.456], [1.552, 0.429, 3.593], [5.261, 6.366, 9.107], [9.204, 8.463, 1.954], [1.547, 10.408, 6.538]]}}, "run_times": ["melt and quench on the learned potential PET-MAD-S 1.6 (with VASP's single points, to correct its pressure), 6 runs (97 to 102 atoms): 6,269 to 6,856 s each on 4 vCPUs (AMD EPYC).", "r²SCAN+rVV10 relaxation in VASP, 6 runs (97 to 102 atoms): 570 to 1,937 s each on 16 vCPUs (AMD EPYC, Intel Xeon).", "r²SCAN response to a field in VASP, 4 runs (97 to 102 atoms): 1,201 to 2,758 s each on 16 vCPUs (AMD EPYC).", "r²SCAN+rVV10 force constants in VASP, 4 runs (97 to 102 atoms): 1,232 to 1,383 s each on 16 vCPUs (AMD EPYC).", "r²SCAN+rVV10 elastic constants in VASP, 6 runs (97 to 102 atoms): 1,470 to 2,737 s each on 16 vCPUs (AMD EPYC, Intel Xeon).", "HSE06 levels in VASP, 4 runs (97 to 102 atoms): 105 to 166 s each on 16 vCPUs (AMD EPYC, Intel Xeon).", "r²SCAN optical spectrum in VASP, 4 runs (97 to 102 atoms): 486 to 642 s each on 16 vCPUs (AMD EPYC, Intel Xeon)."]}